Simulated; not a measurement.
{"step": "Ti(NH3)Cl3* → TiCl3* + NH3*", "face": "TiN(100)", "about": "Part of a network of reactions for the thermal atomic layer deposition of TiN on itself. The slab was cut from the crystal at rev-vdW-DF2's lattice (a = 4.230 Å), and is 6.4 Å thick, with its lowest 50% of atoms held and N and Ti outermost. In rev-vdW-DF2 it had the lowest surface energy of 6 endings with the film's own formula, of 6 low-index faces that aren't polar, each in its smallest cell. In rev-vdW-DF2's tests of this slab with Cl, CO and an adatom, a finer k-mesh than the energies' moved an energy of adsorption by up to 0.03 eV (1.4%), a wider cell (where the site was the same) by 0.010 eV (0.5%), and more held layers by 0.12 eV (6.2%), where the percentages are of those energies' mean size. Its low work function can bring the program's warning of density in the vacuum, but 7.5 Å more vacuum moved the energies of NH₃, NH₂ and Br by under 0.001 eV (0.1% of their binding). Vibrations are taken on a rigid slab, so by the reduced mass the stretch of a bond to one of its N, other than H's, can be a quarter or more too low.", "method": "Plane-wave PAW DFT in our DFT code. rev-vdW-DF2 made the structures and vibrations, from starts that learned potentials proposed, and r²SCAN+rVV10, optB88-vdW and RPBE are single points on those structures. optB88-vdW is close kin to rev-vdW-DF2, so their agreement shows little, and RPBE has no dispersion, so it binds large fragments too weakly. A star marks what is adsorbed. Each fragment is alone in its cell on a clean face, where a film that grows is crowded and rough. Energies are electronic, with no zero-point energy unless they say so. The slab is Ti48N48, with its lowest 48 atoms held, in a cell of 1.07 nm² by 22.5 Å, with a dipole correction. Its k-mesh is 2×2 shifted for structures and 3×3 for energies, which are extrapolated from a Gaussian smearing of 0.2 eV. Each energy had a search for lower electronic states. rev-vdW-DF2's also tested for a magnet, and the other methods have spin only where it found one. Wavenumbers are with the slab held still, so by the reduced mass the stretch of a bond to one of its atoms is too low, by up to about half where that atom is much the lighter. Reactants and products are each at their lowest found, and apart, from runs that aren't among those timed here. Atoms count as bonded within 1.22 times the sum of their covalent radii plus 0.1 Å, and hollows of different stacking aren't told apart.", "search": "The learned potential PET-MAD began 18 scans and 40 guesses with the bonds half made, and refined the lowest, which it also tried at 24 other places. Another learned potential climbed from 32 copies of the lowest tops. DFT tried 2 of the lowest paths, and a lower one may exist. Moves between sites and conformers are taken to be faster than the step. One calculator jumped between all these structures, which is the likely cause of any warning on its trajectory's energy.", "known_errors": ["Against 15 barriers of small molecules on Ru, Rh, Ir and NiAl, derived from measurements (three are those of functionals that match molecular beams, one of them RPBE), the mean absolute error was 0.41 eV (46% of the mean size) in rev-vdW-DF2, 0.50 (55%) in r²SCAN+rVV10, 0.35 (39%) in optB88-vdW and 0.16 (18%) in RPBE. On average rev-vdW-DF2 put the 7 from the gas 0.56 eV (77%) too low, the 5 splittings on the surface 0.29 eV (31%) too low and the 3 recombinations 0.28 eV (22%) too high. In rev-vdW-DF2, 29 differences between them of over 0.2 eV (0.87 on average) were 58% off, and 86% had the right sign. So rev-vdW-DF2 missed our pass mark (0.2 eV and 25%, with differences under 50% off and 85% right in sign). RPBE met it. Trends between faces are barely tested. No measured case had a halogen, a precursor or a large ligand, or was on Mo or a silicide.", "In all 26 whole reactions that were checked against tabulated enthalpies (of metal halides, carbonyls and RuO₄), all four methods put the way from the gaseous precursor to the film too far uphill, by a mean 1.6 to 1.9 eV a molecule (47% to 57% of the mean size). Their spread doesn't show this error, and how it's shared among the steps is unknown.", "A random 162 steps were searched again on PET-MAD alone, about three times as hard and from another seed. In rev-vdW-DF2 its top was over 0.1 eV lower (about 14% of a typical barrier) in 24, and that much higher in 11. Only 10 of the lower ones were converged saddles that lead to the products, and those were at most 0.5 eV lower.", "As a test of the program alone, VASP made r²SCAN+rVV10 single points on the same structures for 1099 steps of smaller fragments without spin. Its barriers differed from our DFT code's by a mean 0.004 eV (0.6% of their mean size), and by at most 0.03."], "outcome": "The top is a saddle that was converged on DFT's forces, with a negative curvature along its mode. DFT relaxations from its two sides gave the structures before and after it. Those could stop at 0.05 eV/Å, so either may be a shelf and no true minimum.", "top_above_the_reactants_eV": {"rev-vdW-DF2": 0.79, "r²SCAN+rVV10": 0.72, "optB88-vdW": 0.74, "RPBE": 0.51, "range": "0.28 eV, 41% of their mean size (0.07 eV without RPBE)"}, "reaction_energy_eV": {"rev-vdW-DF2": 0.31, "r²SCAN+rVV10": 0.24, "optB88-vdW": 0.3, "RPBE": 0.17, "range": "0.14 eV, 55% of their mean size (0.07 eV without RPBE)", "signs": "agree"}, "rates": {"about": "By transition-state theory, at kT/h over the highest in free energy of the top and the two sides, with no tunnelling, diffusion or count of equivalent paths. Where two fragments meet, a constant is per site, and is to be multiplied by both coverages. The adsorbate's atoms vibrate harmonically on a rigid slab, with imaginary modes and those under 50 cm⁻¹ raised to that, which understates the entropy of what is loosely bound.", "°C": [200, 300, 400], "forward": {"rev-vdW-DF2_zero_point_change_to_the_top_eV": -0.06, "rev-vdW-DF2_prefactor_over_the_top_at_300_°C_per_s": "6.9e+13", "log10_rate_constant_per_s": {"rev-vdW-DF2": [6.0, 7.5, 8.5], "r²SCAN+rVV10": [6.7, 8.0, 9.0], "optB88-vdW": [6.5, 7.8, 8.8], "RPBE": [9.0, 9.9, 10.6], "range": [3.0, 2.4, 2.1], "range_without_RPBE": [0.7, 0.5, 0.5]}}, "backward": {"rev-vdW-DF2_zero_point_change_to_the_top_eV": -0.04, "rev-vdW-DF2_prefactor_over_the_top_at_300_°C_per_s": "7.7e+12", "log10_rate_constant_per_s": {"rev-vdW-DF2": [8.3, 9.1, 9.7], "r²SCAN+rVV10": [8.2, 9.1, 9.7], "optB88-vdW": [8.6, 9.4, 10.0], "RPBE": [9.7, 10.3, 10.7], "range": [1.5, 1.2, 1.0], "range_without_RPBE": [0.4, 0.3, 0.3]}}}, "in_rev-vdW-DF2": {"apart": {"Ti(NH3)Cl3*": "Ti to 1 N and 4 Ti; Cl to 1 Ti (×3)", "TiCl3*": "Ti to 1 N and 4 Ti; Cl to 1 Ti (×3)", "NH3*": "N to 1 Ti"}, "along_the_path": {"before": {"eV_against_the_top_on_the_structures_mesh": -0.78, "parting_Ti1–N5_Å": 2.33, "bonded": "Ti to 1 N and 4 Ti; Cl to 1 Ti (×3)"}, "top": {"eV_against_the_top_on_the_structures_mesh": 0.0, "parting_Ti1–N5_Å": 3.86, "bonded": "Ti to 1 N and 4 Ti; Cl to 1 Ti (×3)"}, "after": {"eV_against_the_top_on_the_structures_mesh": -0.72, "parting_Ti1–N5_Å": 4.93, "bonded": "Ti to 1 N and 4 Ti; Cl to 1 Ti (×3); N to 1 Ti"}}, "at_the_top": {"bonds_to_the_slab_Å": {"Ti1–N(s)": [1.94], "Ti1–Ti(s)": [2.75, 3.0, 3.02, 3.32], "Cl2–Ti(s)": [2.63], "Cl3–Ti(s)": [2.65], "Cl4–Ti(s)": [2.61]}, "own_bonds_Å": {"Ti1–Cl2": 2.34, "Ti1–Cl3": 2.33, "Ti1–Cl4": 2.33, "N5–H6": 1.03, "N5–H7": 1.02, "N5–H8": 1.02}, "bader_charge_e": -0.47, "bader_charges_e": {"Ti1": 1.56, "Cl2": -0.69, "Cl3": -0.69, "Cl4": -0.67, "N5": -1.05, "H6": 0.35, "H7": 0.36, "H8": 0.34}, "work_function_eV": {"clean": 3.17, "with_it": 3.66}, "d_band_centre_of_the_bonded_atoms_when_clean_eV": 0.79, "moment_of_the_cell_μB": 0.57, "largest_move_of_a_slab_atom_Å": 0.16, "wavenumbers_cm-1": "170i 68 77 79 97 107 116 128 137 141 150 156 211 242 318 328 340 372 1066 1598 1612 3329 3440 3455", "structure_Å": "Ti1 0.00 0.00 1.98; Cl2 -0.90 2.08 2.57; Cl3 -0.16 -2.24 2.59; Cl4 2.22 0.42 2.55; N5 -3.80 0.25 2.66; H6 -4.77 0.28 2.97; H7 -3.31 1.05 3.06; H8 -3.40 -0.59 3.09; Ti(s) -0.77 2.06 -0.05; Ti(s) -2.53 -0.50 -0.11; Ti(s) 0.07 -2.23 -0.05; Ti(s) 1.85 0.35 -0.03; N(s) -0.33 -0.08 0.08"}}, "notes_on_the_results": {"doubts": ["The minimum just after the top lies 0.25 eV below the products apart, so the way back from there is that much higher."]}, "run_times": ["a search for a fragment's poses with the learned potential PET-MAD (104 atoms): 918 s on 16 vCPUs (Intel Xeon).", "a search for a step's saddles with the learned potential PET-MAD (104 atoms): 1,403 s on 16 vCPUs (AMD EPYC).", "rev-vdW-DF2 search for a saddle and its ends in our DFT code, with the learned potential PET-MAD choosing the steps (104 atoms): 1,545 s on 16 vCPUs (Intel Xeon).", "rev-vdW-DF2 relaxation of a slab in our DFT code (96 atoms): 72 s on 16 vCPUs (Intel Xeon).", "rev-vdW-DF2 single point on a slab in our DFT code, with a search for lower electronic states, 2 runs (96 atoms): 50 to 317 s each on 16 vCPUs (AMD EPYC, Intel Xeon).", "r²SCAN+rVV10 single point on a slab in our DFT code, with a search for lower electronic states (96 atoms): 131 s on 16 vCPUs (AMD EPYC).", "optB88-vdW single point on a slab in our DFT code, with a search for lower electronic states (96 atoms): 105 s on 16 vCPUs (Intel Xeon).", "RPBE single point on a slab in our DFT code, with a search for lower electronic states (96 atoms): 47 s on 16 vCPUs (Intel Xeon).", "searches for saddles and their ends with a learned potential, and not DFT (104 atoms): 23 s on one shared H100.", "rev-vdW-DF2 single point on a slab in our DFT code, with a search for lower electronic states (104 atoms): 255 s on 32 vCPUs (AMD EPYC).", "r²SCAN+rVV10 single point on a slab in our DFT code, with a search for lower electronic states (104 atoms): 778 s on 32 vCPUs (Intel Xeon).", "optB88-vdW single point on a slab in our DFT code, with a search for lower electronic states (104 atoms): 277 s on 32 vCPUs (Intel Xeon).", "RPBE single point on a slab in our DFT code, with a search for lower electronic states (104 atoms): 161 s on 32 vCPUs (AMD EPYC).", "rev-vdW-DF2 force constants of an adsorbate by finite differences in our DFT code, 2 runs (104 atoms): 1,152 to 1,201 s each on 16 vCPUs (Intel Xeon)."]}